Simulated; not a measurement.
{"formula": "TaTe2Br6", "space_group": "P-1", "property": "electric field gradients and quadrupole couplings", "method": {"name": "r²SCAN+rVV10", "program": "dft", "known_error": "In our tests on 74 crystals, 83 quadrupole couplings of various elements lay typically 10% from the measured ones, and within 25% four times in five, though small ones can be far off."}, "notes": ["The gradients are for atoms at rest. Vzz is the tensor's principal value of largest size. A coupling is the size of eQVzz/h, for the isotope's tabulated quadrupole moment Q (Stone, IAEA, INDC(NDS)-0833, 2021). A site's number counts its element's sites in the structure's order.", "Spin–orbit coupling is left out, which can move the gradients at and beside Ta and Te. In our tests it moved some heavy elements' by next to nothing, and Bi's in Bi₂Se₃ by over half."], "caution": "The crystal's structure or ground state is in some doubt; see the notes after the results.", "values": {"sites": {"Ta": {"Vzz_1e21_V_per_m2": -6.11, "asymmetry": 0.22, "isotope": "181Ta", "quadrupole_coupling_size_MHz": 468, "highest_NQR_line_MHz": 99.9}, "Te1": {"Vzz_1e21_V_per_m2": -45.7, "asymmetry": 0.62}, "Te2": {"Vzz_1e21_V_per_m2": -43.4, "asymmetry": 0.73}, "Br1": {"Vzz_1e21_V_per_m2": 20.3, "asymmetry": 0.56, "Vzz_axis": "towards a neighbouring Ta", "isotope": "79Br", "quadrupole_coupling_size_MHz": 151, "highest_NQR_line_MHz": 79.5}, "Br2": {"Vzz_1e21_V_per_m2": 16.3, "asymmetry": 0.2, "Vzz_axis": "towards a neighbouring Ta", "isotope": "79Br", "quadrupole_coupling_size_MHz": 122, "highest_NQR_line_MHz": 61.4}, "Br3": {"Vzz_1e21_V_per_m2": 20.3, "asymmetry": 0.3, "Vzz_axis": "towards a neighbouring Ta", "isotope": "79Br", "quadrupole_coupling_size_MHz": 152, "highest_NQR_line_MHz": 77.1}, "Br4": {"Vzz_1e21_V_per_m2": 20.0, "asymmetry": 0.44, "Vzz_axis": "towards a neighbouring Ta", "isotope": "79Br", "quadrupole_coupling_size_MHz": 149, "highest_NQR_line_MHz": 77.0}, "Br5": {"Vzz_1e21_V_per_m2": 17.4, "asymmetry": 0.13, "Vzz_axis": "towards a neighbouring Ta", "isotope": "79Br", "quadrupole_coupling_size_MHz": 130, "highest_NQR_line_MHz": 65.3}, "Br6": {"Vzz_1e21_V_per_m2": 17.5, "asymmetry": 0.2, "Vzz_axis": "towards a neighbouring Ta", "isotope": "79Br", "quadrupole_coupling_size_MHz": 131, "highest_NQR_line_MHz": 65.8}}}, "structure": {"cell": {"a": 6.737, "b": 7.038, "c": 12.539, "alpha": 85.46, "beta": 82.26, "gamma": 85.58}, "sites": [["Ta", "2i", 0.2065, 0.1753, 0.1816], ["Te", "2i", 0.2543, 0.6547, 0.53], ["Te", "2i", 0.4308, 0.3457, 0.6297], ["Br", "2i", 0.0369, 0.4925, 0.2558], ["Br", "2i", 0.0925, 0.2531, 0.0061], ["Br", "2i", 0.1155, 0.9776, 0.7466], ["Br", "2i", 0.3032, 0.0936, 0.3781], ["Br", "2i", 0.3789, 0.8698, 0.1302], ["Br", "2i", 0.4856, 0.6483, 0.8634]], "relaxed_in": "r²SCAN+rVV10", "starting_structure": "a measured one from the Crystallography Open Database"}, "ground_state": {"method": "r²SCAN+rVV10", "program": "dft", "energy_above_hull_meV_per_atom": 11, "magnetic_order": "none"}, "notes_on_the_results": {"notes": ["By Löwdin's projections, Br1's p orbital along the axis of Vzz holds 1.68 electrons, and the two across it 1.85 each on average; Br3's p orbital along the axis of Vzz holds 1.66 electrons, and the two across it 1.83 each on average; Br4's p orbital along the axis of Vzz holds 1.69 electrons, and the two across it 1.87 each on average. These counts move charge from anions to cations, so they compare only between sites with like neighbours, and to about 0.03 electron. In our tests an imbalance of under 0.2 electron followed the gradient poorly.", "The remaining notes are on the crystal's structure and ground state.", "In our tests on crystals of molecules, so narrow a gap in r²SCAN+rVV10 was typically 25 to 40% narrower than HSE06's."]}, "run_times": {"this_property": ["r²SCAN+rVV10 single point with electric field gradients (18 atoms, 72 k-points): 11 s on 16 vCPUs (AMD EPYC).", "r²SCAN+rVV10 single point (18 atoms, 72 k-points): 16 s on 16 vCPUs (AMD EPYC).", "Together these used 7.2 vCPU-minutes."]}}